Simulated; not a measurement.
{"material": "Sb on CdTe(110)", "family": "semiconductors under one contact", "design": {"semiconductor": "CdTe", "face": "(110)", "contact": "Sb"}, "name": "Sb on CdTe(110)", "semiconductor": "CdTe", "semiconductor_face": "(110)", "contact": "Sb", "contact_structure": "arsenic type", "contact_space_group": "R-3m", "spin": "none, so any magnetic order is left out", "terminating_element": null, "segregated_element": null, "method": "Periodic cells of alternating semiconductor and contact, each with two interfaces and its own orientation of the contact, which takes the strain. The learned potential PET-MAD chose each cell's endings and arrangement. Our DFT code then relaxed all but the semiconductor's middle in r²SCAN (PAW, 480 eV). A barrier joins r²SCAN's Fermi level to the bulk's HSE06 band edges through the electrostatic potential in that middle, with spin–orbit coupling in the valence edge. It and the interface energy are means of the cell's two interfaces. The interface energy is against the bulk semiconductor and the strained contact, whose strain energy is the learned potential's, at the chemical potentials given, which are in the middle of any range that is left free, and against the pure element for any added atoms. That with no reservoir has each cell at the potentials that favour it least, of those that the two crystals allow. A relaxation has settled once its forces are under 0.12 eV/Å and the next step promises under 0.03 eV, or once they are under 0.35 eV/Å and two steps have gained under 0.03 eV.", "check_against_measurements": {"summary": "The calculated electron barriers were compared with 84 published values, for cleanly laid metals and a few silicides on 16 semiconductors, and their difference between two semiconductors under one contact was 0.42 eV off (root mean square), or 0.38 eV without two partly finished cases. Diamond, SiC, GaN and ZnO were then set aside, as their barriers had been 0.6 to 1.2 eV off in separate checks of changing the contact, and on the other eleven it was 0.30 eV off, against 0.58 eV for predicting none, with barriers that were 0.16 eV too low on average, and nearly 0.4 eV on ZnS, ZnTe and CdTe. The difference between two contacts on one III–V crystal was worse than predicting none, and so was that between two nitrides or other such compounds on Si or Ge. On Ge, counting a later comparison, six of the seven contacts that were calculated under 0.35 eV measure 0.49 to 0.60. The ordered alloys, InAs, GaSb, AlSb, AlP, BP, BAs, BeTe, CdSe, the polar faces of CdS, compound contacts on any of these but Si and Ge, hole barriers, interface energies and the effect of changing the face are unchecked.", "properties": {"electron barrier": {"bar": "missed, with an error in a change of 0.42 eV, against a bar of 0.40 and 1.50 for predicting no change, once two partly finished cases are counted", "least_change_taken_as_resolved": "0.45 eV"}}, "failed": {"a barrier's change between two contacts on one III–V crystal": "an error in a change of 0.22 eV, against a bar of 0.40 and 0.17 for predicting no change", "a barrier's change between two nitrides or other such compounds on Si or Ge": "an error in a change of 0.36 eV, against a bar of 0.40 and 0.26 for predicting no change"}}, "notes": ["every interface is clean and at 0 K; the search lets the outer 3 to 4 Å of each crystal mix, which for a reactive metal can take up most or all of the contact, as that may be only 11 Å thick", "the search is short and can miss the lowest arrangement, and the barriers have no image lowering or band bending", "the k-mesh is shifted to leave out the zone's centre, so states at a band's very edge aren't sampled; a negative barrier means that the Fermi level lies in the band, and its size is rough", "VASP supplied the band edges' small steps from the k-mesh to the true extrema, and the spin–orbit shift"], "electron_barrier_eV": 0.39, "hole_barrier_eV": 0.85, "hse06_band_gap_eV": 1.24, "interface_energy_J_per_m2": 0.52, "interface_energy_with_no_reservoir_J_per_m2": 0.55, "values_are": "means over the cells", "cells_without_a_result": 0, "barrier_standard_error_eV": 0.08, "barrier_standard_error_is": "from the 0.14 eV by which such a contact's cells usually scatter", "chemical_potentials_against_the_elements_eV": {"Cd": -0.57, "Te": -0.57, "Sb": 0.0}, "cells": [{"contact_face": "(11-20)", "contact_strains_percent": [6.9, -2.0], "area_angstrom2": 60.9, "formula": "Cd24Sb21Te23", "electron_barrier_eV": 0.34, "hole_barrier_eV": 0.9, "interface_energy_J_per_m2": 0.5, "rough_electron_barriers_at_the_semiconductors_upper_and_lower_faces_from_the_field_in_its_middle_eV": [0.19, 0.5], "k_mesh": [4, 4, 1], "largest_force_eV_per_angstrom": 0.058, "relaxation_settled": true, "thickest_mixed_layer_angstrom": 0.0, "contact_atoms": 21, "contact_atoms_over_3.6_angstrom_from_the_semiconductors": 13, "structure_from_the_learned_potential": {"lattice_angstrom": [[4.639, 6.561, 0.0], [-4.639, 6.561, 0.0], [-0.279, -0.095, 38.865]], "species": ["Sb", "Sb", "Sb", "Sb", "Sb", "Te", "Cd", "Cd", "Cd", "Cd", "Te", "Te", "Te", "Te", "Cd", "Cd", "Te", "Te", "Cd", "Cd", "Te", "Te", "Cd", "Cd", "Te", "Te", "Cd", "Cd", "Te", "Te", "Cd", "Cd", "Te", "Te", "Cd", "Cd", "Te", "Te", "Cd", "Cd", "Cd", "Cd", "Te", "Te", "Te", "Te", "Cd", "Cd", "Cd", "Cd", "Te", "Te", "Sb", "Sb", "Sb", "Sb", "Sb", "Sb", "Sb", "Sb", "Sb", "Sb", "Sb", "Sb", "Sb", "Sb", "Sb", "Sb"], "cartesian_positions_angstrom": [[1.299, 9.092, -14.146], [1.326, 2.428, -14.187], [-3.585, 5.427, -14.12], [1.162, 5.338, -14.145], [-0.248, 11.55, -11.635], [-0.152, 4.85, -11.548], [-2.631, 3.345, -11.37], [2.297, 3.126, -11.597], [0.078, 13.148, -9.354], [0.051, 6.579, -9.269], [2.359, 8.181, -9.203], [-2.267, 8.204, -9.222], [-0.01, 11.524, -6.994], [-0.017, 4.916, -6.969], [-2.316, 9.882, -6.916], [-2.36, 3.306, -6.917], [-2.32, 8.201, -4.639], [2.32, 8.201, -4.639], [-4.639, 6.561, -4.639], [0.0, 6.561, -4.639], [0.0, 11.481, -2.32], [0.0, 4.92, -2.32], [-2.32, 9.841, -2.32], [-2.32, 3.28, -2.32], [-2.32, 8.201, 0.0], [2.32, 8.201, 0.0], [-4.639, 6.561, 0.0], [0.0, 6.561, 0.0], [0.0, 11.481, 2.32], [0.0, 4.92, 2.32], [-2.32, 9.841, 2.32], [-2.32, 3.28, 2.32], [-2.32, 8.201, 4.639], [2.32, 8.201, 4.639], [-4.639, 6.561, 4.639], [0.0, 6.561, 4.639], [-0.014, 11.478, 6.96], [-0.016, 4.915, 6.958], [-2.333, 9.846, 6.939], [-2.335, 3.282, 6.942], [4.623, 6.579, 9.246], [-0.019, 6.579, 9.24], [2.298, 8.205, 9.278], [-2.34, 8.207, 9.273], [-0.044, 11.488, 11.573], [-0.045, 4.924, 11.564], [2.273, 9.863, 11.567], [2.275, 3.302, 11.561], [0.048, -0.098, 13.928], [0.022, 6.45, 13.921], [-2.261, 8.237, 13.906], [2.375, 8.221, 13.908], [0.877, 2.445, 16.417], [0.912, 8.982, 16.423], [0.789, 5.328, 16.428], [0.811, 11.866, 16.433], [-1.634, 8.694, 18.405], [3.043, 8.676, 18.43], [-1.302, 5.654, 18.382], [3.357, 5.635, 18.387], [0.759, 5.339, 20.572], [0.736, 11.918, 20.587], [1.072, 2.418, 20.567], [1.046, 8.987, 20.55], [-1.467, 8.61, 22.776], [3.073, 8.687, 22.729], [-1.2, 5.603, 22.703], [3.368, 5.688, 22.692]]}, "structure_relaxed_in_r2scan": {"lattice_angstrom": [[4.639, 6.561, 0.0], [-4.639, 6.561, 0.0], [-0.187, -0.133, 38.901]], "species": ["Sb", "Sb", "Sb", "Sb", "Sb", "Te", "Cd", "Cd", "Cd", "Cd", "Te", "Te", "Te", "Te", "Cd", "Cd", "Te", "Te", "Cd", "Cd", "Te", "Te", "Cd", "Cd", "Te", "Te", "Cd", "Cd", "Te", "Te", "Cd", "Cd", "Te", "Te", "Cd", "Cd", "Te", "Te", "Cd", "Cd", "Cd", "Cd", "Te", "Te", "Te", "Te", "Cd", "Cd", "Cd", "Cd", "Te", "Te", "Sb", "Sb", "Sb", "Sb", "Sb", "Sb", "Sb", "Sb", "Sb", "Sb", "Sb", "Sb", "Sb", "Sb", "Sb", "Sb"], "cartesian_positions_angstrom": [[1.335, 9.091, -14.136], [1.337, 2.421, -14.159], [-3.623, 5.424, -14.12], [1.113, 5.34, -14.144], [-0.228, 11.519, -11.6], [-0.161, 4.847, -11.554], [-2.626, 3.284, -11.392], [2.306, 3.115, -11.59], [0.1, 13.154, -9.374], [0.069, 6.58, -9.292], [2.377, 8.177, -9.181], [-2.251, 8.206, -9.201], [-0.002, 11.536, -6.991], [-0.008, 4.926, -6.968], [-2.307, 9.889, -6.922], [-2.356, 3.316, -6.926], [-2.32, 8.201, -4.639], [2.32, 8.201, -4.639], [-4.639, 6.561, -4.639], [0.0, 6.561, -4.639], [0.0, 11.481, -2.32], [0.0, 4.92, -2.32], [-2.32, 9.841, -2.32], [-2.32, 3.28, -2.32], [-2.32, 8.201, 0.0], [2.32, 8.201, 0.0], [-4.639, 6.561, 0.0], [0.0, 6.561, 0.0], [0.0, 11.481, 2.32], [0.0, 4.92, 2.32], [-2.32, 9.841, 2.32], [-2.32, 3.28, 2.32], [-2.32, 8.201, 4.639], [2.32, 8.201, 4.639], [-4.639, 6.561, 4.639], [0.0, 6.561, 4.639], [-0.017, 11.485, 6.95], [-0.017, 4.924, 6.951], [-2.337, 9.843, 6.948], [-2.337, 3.282, 6.949], [4.614, 6.588, 9.242], [-0.024, 6.583, 9.246], [2.29, 8.221, 9.277], [-2.346, 8.218, 9.274], [-0.082, 11.504, 11.544], [-0.076, 4.936, 11.549], [2.23, 9.883, 11.579], [2.238, 3.312, 11.58], [-0.027, -0.113, 13.939], [-0.015, 6.455, 13.933], [-2.306, 8.232, 13.891], [2.327, 8.245, 13.894], [0.877, 2.448, 16.418], [0.892, 9.014, 16.428], [0.806, 5.348, 16.419], [0.802, 11.912, 16.41], [-1.636, 8.712, 18.401], [3.032, 8.731, 18.406], [-1.247, 5.607, 18.408], [3.381, 5.618, 18.403], [0.787, 5.338, 20.575], [0.769, 11.906, 20.589], [1.098, 2.39, 20.612], [1.084, 8.948, 20.58], [-1.427, 8.599, 22.776], [3.131, 8.636, 22.712], [-1.163, 5.577, 22.741], [3.432, 5.618, 22.727]]}}, {"contact_face": "(11-20)", "contact_strains_percent": [6.9, -2.0], "area_angstrom2": 91.3, "formula": "Cd33Sb34Te33", "electron_barrier_eV": 0.46, "hole_barrier_eV": 0.79, "interface_energy_J_per_m2": 0.5, "rough_electron_barriers_at_the_semiconductors_upper_and_lower_faces_from_the_field_in_its_middle_eV": [0.36, 0.55], "k_mesh": [4, 2, 1], "largest_force_eV_per_angstrom": 0.053, "relaxation_settled": true, "thickest_mixed_layer_angstrom": 0.0, "contact_atoms": 34, "contact_atoms_over_3.6_angstrom_from_the_semiconductors": 29, "structure_from_the_learned_potential": {"lattice_angstrom": [[-4.639, 6.561, 0.0], [-9.278, -6.561, 0.0], [1.311, 4.242, 39.26]], "species": ["Sb", "Sb", "Sb", "Sb", "Sb", "Sb", "Sb", "Sb", "Te", "Te", "Te", "Cd", "Cd", "Cd", "Cd", "Cd", "Te", "Cd", "Te", "Te", "Te", "Te", "Te", "Cd", "Cd", "Cd", "Te", "Te", "Te", "Cd", "Cd", "Cd", "Te", "Te", "Te", "Cd", "Cd", "Cd", "Te", "Te", "Te", "Cd", "Cd", "Cd", "Te", "Te", "Te", "Cd", "Cd", "Cd", "Te", "Te", "Te", "Cd", "Cd", "Cd", "Te", "Te", "Te", "Cd", "Cd", "Cd", "Te", "Te", "Cd", "Te", "Cd", "Cd", "Cd", "Cd", "Cd", "Te", "Te", "Te", "Sb", "Sb", "Sb", "Sb", "Sb", "Sb", "Sb", "Sb", "Sb", "Sb", "Sb", "Sb", "Sb", "Sb", "Sb", "Sb", "Sb", "Sb", "Sb", "Sb", "Sb", "Sb", "Sb", "Sb", "Sb", "Sb"], "cartesian_positions_angstrom": [[-8.512, -4.408, -14.205], [-7.128, -0.209, -14.922], [-5.831, -5.254, -14.301], [-4.462, -1.271, -15.172], [-3.487, 2.035, -14.309], [-0.368, -0.494, -14.034], [-6.287, 2.45, -14.165], [-11.763, -1.744, -14.513], [-4.693, -1.732, -11.84], [-9.159, -1.394, -11.634], [-4.691, 4.955, -11.334], [-7.056, 3.183, -11.51], [-11.408, -2.821, -11.064], [-7.065, -3.379, -11.756], [-9.25, -0.023, -9.213], [-4.706, -0.175, -9.473], [-6.918, 1.6, -9.217], [-9.256, -6.348, -9.124], [-11.54, 1.694, -9.318], [-2.417, 1.618, -9.284], [-4.62, -1.616, -7.0], [-4.635, 4.943, -6.956], [-9.29, -1.676, -6.926], [-11.621, -3.293, -6.942], [-6.931, -3.267, -6.958], [-6.95, 3.301, -6.934], [-2.32, 1.64, -4.639], [-6.959, -4.92, -4.639], [-6.959, 1.64, -4.639], [-9.278, 0.0, -4.639], [-4.639, 0.0, -4.639], [-4.639, 6.561, -4.639], [-9.278, -1.64, -2.32], [-4.639, -1.64, -2.32], [-4.639, 4.92, -2.32], [-6.959, 3.28, -2.32], [-2.32, 3.28, -2.32], [-6.959, -3.28, -2.32], [-6.959, 1.64, 0.0], [-2.32, 1.64, 0.0], [-6.959, -4.92, 0.0], [0.0, 0.0, 0.0], [-9.278, 0.0, 0.0], [-4.639, 0.0, 0.0], [-4.639, 4.92, 2.32], [-9.278, -1.64, 2.32], [-4.639, -1.64, 2.32], [-6.959, -3.28, 2.32], [-6.959, 3.28, 2.32], [-2.32, 3.28, 2.32], [-6.959, -4.92, 4.639], [-6.959, 1.64, 4.639], [-2.32, 1.64, 4.639], [-4.639, 0.0, 4.639], [0.0, 0.0, 4.639], [-9.278, 0.0, 4.639], [-4.631, -1.619, 6.973], [-4.634, 4.958, 7.007], [-9.265, -1.621, 6.978], [-11.594, -3.247, 6.91], [-6.947, -3.256, 6.915], [-6.944, 3.308, 6.92], [-6.939, 1.666, 9.256], [-2.307, 1.643, 9.231], [-9.24, 0.007, 9.322], [-6.942, -4.943, 9.211], [-4.629, 6.55, 9.397], [-4.633, -0.008, 9.322], [-11.628, -2.794, 11.014], [-6.961, 3.736, 11.118], [-6.865, -3.032, 11.224], [-9.23, -1.539, 11.715], [-4.634, 5.102, 11.84], [-4.626, -1.414, 11.753], [-11.008, 2.208, 13.875], [-8.294, 1.5, 14.448], [-9.006, -1.225, 15.066], [-12.214, 0.77, 16.071], [-10.162, -4.529, 15.916], [-6.196, -1.813, 15.212], [-3.808, 4.558, 15.519], [-6.728, 4.874, 15.638], [-7.811, 2.588, 17.136], [-6.524, 6.679, 17.832], [-9.539, -2.514, 17.887], [-10.594, 3.364, 17.772], [-4.649, 1.003, 17.571], [-12.305, -1.615, 18.295], [-4.079, 2.728, 19.786], [-11.397, 1.23, 20.288], [-5.351, -0.973, 19.561], [-6.68, 3.93, 20.005], [-9.457, -4.316, 20.378], [-8.102, -0.082, 19.931], [-8.843, -2.01, 22.004], [-7.486, 1.945, 21.936], [-5.865, 5.923, 22.106], [-11.62, -1.184, 22.222], [-10.136, 3.156, 22.008], [-3.893, 0.542, 22.61]]}, "structure_relaxed_in_r2scan": {"lattice_angstrom": [[-4.639, 6.561, 0.0], [-9.278, -6.561, 0.0], [1.289, 4.175, 39.437]], "species": ["Sb", "Sb", "Sb", "Sb", "Sb", "Sb", "Sb", "Sb", "Te", "Te", "Te", "Cd", "Cd", "Cd", "Cd", "Cd", "Te", "Cd", "Te", "Te", "Te", "Te", "Te", "Cd", "Cd", "Cd", "Te", "Te", "Te", "Cd", "Cd", "Cd", "Te", "Te", "Te", "Cd", "Cd", "Cd", "Te", "Te", "Te", "Cd", "Cd", "Cd", "Te", "Te", "Te", "Cd", "Cd", "Cd", "Te", "Te", "Te", "Cd", "Cd", "Cd", "Te", "Te", "Te", "Cd", "Cd", "Cd", "Te", "Te", "Cd", "Te", "Cd", "Cd", "Cd", "Cd", "Cd", "Te", "Te", "Te", "Sb", "Sb", "Sb", "Sb", "Sb", "Sb", "Sb", "Sb", "Sb", "Sb", "Sb", "Sb", "Sb", "Sb", "Sb", "Sb", "Sb", "Sb", "Sb", "Sb", "Sb", "Sb", "Sb", "Sb", "Sb", "Sb"], "cartesian_positions_angstrom": [[-8.294, -4.437, -14.172], [-7.075, -0.206, -15.065], [-5.84, -5.414, -15.082], [-4.394, -1.281, -15.44], [-3.589, 1.922, -14.362], [-0.263, -0.484, -13.968], [-6.379, 2.482, -14.24], [-11.81, -1.998, -14.499], [-4.692, -1.724, -11.801], [-9.192, -1.316, -11.669], [-4.713, 4.932, -11.311], [-7.099, 3.108, -11.564], [-11.401, -2.763, -11.002], [-7.097, -3.259, -11.659], [-9.244, 0.009, -9.212], [-4.719, -0.225, -9.447], [-6.902, 1.598, -9.205], [-9.261, -6.342, -9.124], [-11.552, 1.711, -9.279], [-2.42, 1.619, -9.285], [-4.62, -1.626, -6.964], [-4.641, 4.945, -6.952], [-9.303, -1.661, -6.928], [-11.628, -3.298, -6.954], [-6.946, -3.25, -6.944], [-6.953, 3.294, -6.944], [-2.32, 1.64, -4.639], [-6.959, -4.92, -4.639], [-6.959, 1.64, -4.639], [-9.278, 0.0, -4.639], [-4.639, 0.0, -4.639], [-4.639, 6.561, -4.639], [-9.278, -1.64, -2.32], [-4.639, -1.64, -2.32], [-4.639, 4.92, -2.32], [-6.959, 3.28, -2.32], [-2.32, 3.28, -2.32], [-6.959, -3.28, -2.32], [-6.959, 1.64, 0.0], [-2.32, 1.64, 0.0], [-6.959, -4.92, 0.0], [0.0, 0.0, 0.0], [-9.278, 0.0, 0.0], [-4.639, 0.0, 0.0], [-4.639, 4.92, 2.32], [-9.278, -1.64, 2.32], [-4.639, -1.64, 2.32], [-6.959, -3.28, 2.32], [-6.959, 3.28, 2.32], [-2.32, 3.28, 2.32], [-6.959, -4.92, 4.639], [-6.959, 1.64, 4.639], [-2.32, 1.64, 4.639], [-4.639, 0.0, 4.639], [0.0, 0.0, 4.639], [-9.278, 0.0, 4.639], [-4.63, -1.614, 6.971], [-4.628, 4.961, 6.998], [-9.269, -1.626, 6.949], [-11.597, -3.256, 6.915], [-6.948, -3.251, 6.911], [-6.942, 3.312, 6.915], [-6.936, 1.67, 9.237], [-2.301, 1.634, 9.221], [-9.247, 0.008, 9.278], [-6.934, -4.923, 9.199], [-4.609, 6.555, 9.386], [-4.636, -0.009, 9.326], [-11.597, -2.793, 10.996], [-6.949, 3.762, 11.074], [-6.859, -3.014, 11.238], [-9.222, -1.505, 11.644], [-4.612, 5.096, 11.816], [-4.602, -1.402, 11.753], [-11.025, 2.199, 13.888], [-8.333, 1.427, 14.509], [-9.024, -1.291, 15.145], [-12.277, 0.779, 16.058], [-10.234, -4.544, 15.967], [-6.245, -1.843, 15.26], [-3.83, 4.57, 15.561], [-6.737, 4.837, 15.708], [-7.828, 2.536, 17.165], [-6.528, 6.653, 17.888], [-9.558, -2.498, 17.896], [-10.587, 3.318, 17.831], [-4.647, 0.933, 17.685], [-12.283, -1.556, 18.306], [-4.114, 2.801, 19.798], [-11.43, 1.317, 20.37], [-5.386, -1.046, 19.666], [-6.735, 3.958, 20.052], [-9.407, -4.321, 20.518], [-8.138, -0.124, 20.006], [-8.804, -2.0, 22.13], [-7.475, 1.938, 21.964], [-5.818, 5.853, 22.138], [-11.631, -1.301, 22.302], [-10.089, 3.166, 22.298], [-3.801, 0.628, 22.35]]}}, {"contact_face": "(11-20)", "contact_strains_percent": [6.9, -2.0], "area_angstrom2": 91.3, "formula": "Cd36Sb35Te36", "electron_barrier_eV": 0.38, "hole_barrier_eV": 0.86, "interface_energy_J_per_m2": 0.58, "k_mesh": [4, 2, 1], "largest_force_eV_per_angstrom": 0.102, "relaxation_settled": true, "thickest_mixed_layer_angstrom": 0.0, "contact_atoms": 35, "contact_atoms_over_3.6_angstrom_from_the_semiconductors": 27, "structure_from_the_learned_potential": {"lattice_angstrom": [[4.639, 6.561, 0.0], [-9.278, 6.561, 0.0], [-2.315, -2.282, 41.279]], "species": ["Sb", "Sb", "Sb", "Sb", "Sb", "Sb", "Sb", "Sb", "Sb", "Te", "Te", "Cd", "Te", "Cd", "Cd", "Cd", "Cd", "Te", "Te", "Te", "Cd", "Te", "Te", "Cd", "Te", "Cd", "Cd", "Te", "Te", "Te", "Cd", "Cd", "Cd", "Te", "Te", "Te", "Cd", "Cd", "Cd", "Te", "Te", "Te", "Cd", "Cd", "Cd", "Te", "Te", "Te", "Cd", "Cd", "Cd", "Te", "Te", "Te", "Cd", "Cd", "Cd", "Te", "Te", "Te", "Cd", "Cd", "Cd", "Te", "Te", "Te", "Cd", "Cd", "Cd", "Cd", "Te", "Te", "Te", "Cd", "Cd", "Cd", "Cd", "Cd", "Te", "Te", "Te", "Sb", "Sb", "Sb", "Sb", "Sb", "Sb", "Sb", "Sb", "Sb", "Sb", "Sb", "Sb", "Sb", "Sb", "Sb", "Sb", "Sb", "Sb", "Sb", "Sb", "Sb", "Sb", "Sb", "Sb", "Sb", "Sb"], "cartesian_positions_angstrom": [[0.269, 6.083, -18.057], [-3.17, 4.656, -17.901], [-1.287, 10.282, -17.984], [3.065, 6.728, -18.355], [-4.677, 9.322, -17.834], [-6.727, 7.374, -17.262], [0.193, 2.459, -17.191], [-5.432, 11.614, -16.131], [1.118, 4.615, -15.511], [-2.329, 1.841, -14.141], [-2.266, 8.283, -14.228], [4.541, 6.76, -13.68], [-6.981, 8.304, -13.903], [0.051, 6.793, -13.585], [-4.539, 7.002, -13.336], [-2.302, 3.224, -11.688], [-2.317, 9.76, -11.807], [-4.632, 11.446, -11.594], [-4.648, 4.871, -11.558], [-0.037, 4.943, -11.468], [2.277, 3.308, -11.52], [-2.352, 8.238, -9.353], [-2.314, 1.64, -9.31], [-4.63, 6.537, -9.228], [-6.958, 8.176, -9.247], [-0.001, -0.019, -9.267], [-0.03, 6.62, -9.181], [-4.64, 4.888, -6.938], [-4.647, 11.474, -6.951], [-0.008, 4.913, -6.933], [-2.338, 9.823, -6.982], [-6.962, 9.841, -6.948], [-2.312, 3.257, -6.974], [-2.32, 8.201, -4.639], [-6.959, 8.201, -4.639], [-2.32, 1.64, -4.639], [-4.639, 6.561, -4.639], [-9.278, 6.561, -4.639], [0.0, 6.561, -4.639], [-4.639, 4.92, -2.32], [-4.639, 11.481, -2.32], [0.0, 4.92, -2.32], [-2.32, 9.841, -2.32], [-6.959, 9.841, -2.32], [-2.32, 3.28, -2.32], [-2.32, 8.201, 0.0], [-6.959, 8.201, 0.0], [-2.32, 1.64, 0.0], [-4.639, 6.561, 0.0], [-9.278, 6.561, 0.0], [0.0, 6.561, 0.0], [-4.639, 4.92, 2.32], [-4.639, 11.481, 2.32], [0.0, 4.92, 2.32], [-2.32, 9.841, 2.32], [-6.959, 9.841, 2.32], [-2.32, 3.28, 2.32], [-2.32, 8.201, 4.639], [-6.959, 8.201, 4.639], [-2.32, 1.64, 4.639], [-4.639, 6.561, 4.639], [-9.278, 6.561, 4.639], [0.0, 6.561, 4.639], [-4.649, 4.922, 6.979], [-4.626, 11.515, 6.999], [0.036, 4.856, 6.873], [-2.329, 9.849, 6.951], [-6.896, 9.8, 6.986], [-2.327, 3.301, 6.93], [-0.047, 6.661, 9.018], [-2.403, 8.184, 9.266], [-2.31, 1.619, 9.227], [-6.845, 8.206, 9.364], [-4.571, 13.224, 9.276], [-4.615, 6.369, 9.429], [-2.199, 9.601, 11.706], [-2.297, 3.33, 11.46], [2.332, 3.566, 11.419], [-0.058, 5.07, 11.314], [-4.474, 11.534, 11.616], [-4.645, 4.848, 11.796], [0.822, 6.243, 14.336], [-1.993, 5.728, 14.309], [-1.043, 2.201, 14.034], [1.513, 3.448, 14.269], [-2.686, 8.518, 14.335], [-6.307, 6.893, 14.753], [0.162, -0.459, 14.351], [-0.054, 9.369, 15.018], [-6.966, 8.977, 16.904], [0.706, 7.214, 17.043], [-5.556, 4.959, 16.783], [-2.771, 5.894, 17.144], [-4.28, 10.254, 17.028], [-1.17, 1.435, 17.042], [-9.535, 5.736, 19.066], [-1.661, 3.722, 18.811], [-3.405, 8.303, 19.031], [-0.698, 9.303, 19.261], [-6.835, 6.696, 19.204], [1.044, 4.614, 18.908], [-7.359, 8.963, 21.081], [0.058, 7.261, 21.183], [-5.856, 4.692, 21.42], [-3.179, 5.899, 21.364], [-4.608, 10.088, 21.414], [-1.793, 1.472, 21.524]]}, "structure_relaxed_in_r2scan": {"lattice_angstrom": [[4.639, 6.561, 0.0], [-9.278, 6.561, 0.0], [-2.298, -2.293, 41.344]], "species": ["Sb", "Sb", "Sb", "Sb", "Sb", "Sb", "Sb", "Sb", "Sb", "Te", "Te", "Cd", "Te", "Cd", "Cd", "Cd", "Cd", "Te", "Te", "Te", "Cd", "Te", "Te", "Cd", "Te", "Cd", "Cd", "Te", "Te", "Te", "Cd", "Cd", "Cd", "Te", "Te", "Te", "Cd", "Cd", "Cd", "Te", "Te", "Te", "Cd", "Cd", "Cd", "Te", "Te", "Te", "Cd", "Cd", "Cd", "Te", "Te", "Te", "Cd", "Cd", "Cd", "Te", "Te", "Te", "Cd", "Cd", "Cd", "Te", "Te", "Te", "Cd", "Cd", "Cd", "Cd", "Te", "Te", "Te", "Cd", "Cd", "Cd", "Cd", "Cd", "Te", "Te", "Te", "Sb", "Sb", "Sb", "Sb", "Sb", "Sb", "Sb", "Sb", "Sb", "Sb", "Sb", "Sb", "Sb", "Sb", "Sb", "Sb", "Sb", "Sb", "Sb", "Sb", "Sb", "Sb", "Sb", "Sb", "Sb", "Sb"], "cartesian_positions_angstrom": [[0.251, 6.106, -18.024], [-3.245, 4.727, -17.93], [-1.279, 10.287, -18.057], [3.068, 6.7, -18.357], [-4.651, 9.3, -17.833], [-6.682, 7.403, -17.313], [0.227, 2.444, -17.192], [-5.398, 11.591, -16.14], [1.138, 4.632, -15.537], [-2.341, 1.859, -14.102], [-2.252, 8.26, -14.21], [4.527, 6.741, -13.726], [-6.984, 8.285, -13.907], [0.072, 6.785, -13.56], [-4.544, 6.991, -13.353], [-2.306, 3.227, -11.671], [-2.324, 9.75, -11.806], [-4.63, 11.446, -11.595], [-4.656, 4.871, -11.555], [-0.028, 4.928, -11.451], [2.285, 3.3, -11.536], [-2.347, 8.234, -9.342], [-2.312, 1.639, -9.293], [-4.63, 6.535, -9.239], [-6.958, 8.175, -9.25], [-0.003, -0.026, -9.278], [-0.025, 6.615, -9.182], [-4.64, 4.895, -6.938], [-4.644, 11.475, -6.949], [-0.004, 4.912, -6.927], [-2.335, 9.823, -6.982], [-6.96, 9.837, -6.956], [-2.314, 3.262, -6.971], [-2.32, 8.201, -4.639], [-6.959, 8.201, -4.639], [-2.32, 1.64, -4.639], [-4.639, 6.561, -4.639], [-9.278, 6.561, -4.639], [0.0, 6.561, -4.639], [-4.639, 4.92, -2.32], [-4.639, 11.481, -2.32], [0.0, 4.92, -2.32], [-2.32, 9.841, -2.32], [-6.959, 9.841, -2.32], [-2.32, 3.28, -2.32], [-2.32, 8.201, 0.0], [-6.959, 8.201, 0.0], [-2.32, 1.64, 0.0], [-4.639, 6.561, 0.0], [-9.278, 6.561, 0.0], [0.0, 6.561, 0.0], [-4.639, 4.92, 2.32], [-4.639, 11.481, 2.32], [0.0, 4.92, 2.32], [-2.32, 9.841, 2.32], [-6.959, 9.841, 2.32], [-2.32, 3.28, 2.32], [-2.32, 8.201, 4.639], [-6.959, 8.201, 4.639], [-2.32, 1.64, 4.639], [-4.639, 6.561, 4.639], [-9.278, 6.561, 4.639], [0.0, 6.561, 4.639], [-4.647, 4.911, 6.957], [-4.631, 11.515, 6.982], [0.032, 4.854, 6.866], [-2.336, 9.852, 6.95], [-6.9, 9.8, 6.994], [-2.325, 3.29, 6.94], [-0.073, 6.65, 9.019], [-2.409, 8.181, 9.236], [-2.31, 1.585, 9.214], [-6.855, 8.203, 9.355], [-4.558, 13.194, 9.282], [-4.625, 6.37, 9.396], [-2.2, 9.577, 11.693], [-2.356, 3.427, 11.317], [2.339, 3.545, 11.442], [-0.056, 5.029, 11.291], [-4.472, 11.496, 11.579], [-4.68, 4.878, 11.764], [0.725, 6.199, 14.359], [-2.079, 5.736, 14.34], [-0.921, 2.087, 14.083], [1.55, 3.46, 14.349], [-2.682, 8.54, 14.317], [-6.31, 6.869, 14.818], [0.252, -0.569, 14.39], [-0.052, 9.386, 15.057], [-6.982, 8.981, 16.966], [0.631, 7.304, 17.044], [-5.502, 4.95, 16.843], [-2.749, 5.933, 17.177], [-4.312, 10.209, 17.036], [-1.221, 1.48, 16.985], [-9.5, 5.706, 19.041], [-1.624, 3.77, 18.801], [-3.409, 8.316, 19.142], [-0.694, 9.313, 19.314], [-6.831, 6.652, 19.209], [1.089, 4.572, 18.918], [-7.351, 9.032, 21.073], [0.036, 7.295, 21.272], [-5.857, 4.752, 21.455], [-3.161, 5.924, 21.34], [-4.613, 10.122, 21.391], [-1.823, 1.48, 21.616]]}}], "notes_on_the_results": {"notes": ["the search could add or remove atoms at the chemical potentials given, as if from a reservoir, and the interface energy includes what that gained; had the two crystals been their only source, with pure elements left over, the same cells would give 0.55 J/m², or less if those elements reacted in turn", "the calculated gap is 0.2 to 0.4 eV narrower than the measured one"]}, "run_times": ["structure search with the learned potential PET-MAD, 3 runs (68 to 107 atoms): 358 to 700 s each on 16 vCPUs (AMD EPYC).", "r²SCAN relaxation in our DFT code, 3 runs (68 to 107 atoms): 57 to 230 s each on 16 vCPUs (AMD EPYC).", "r²SCAN single point in our DFT code (68 atoms): 341 s on 16 vCPUs (AMD EPYC).", "r²SCAN single point in our DFT code, 2 runs (100 to 107 atoms): 129 to 187 s each on 16 vCPUs (AMD EPYC)."]}